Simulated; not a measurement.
{"formula": "FePt2Sn4", "space_group": "R-3m", "property": "relaxed structure and formation energy", "method": {"name": "r²SCAN", "program": "our DFT code", "known_error": "On magnetic metals in our tests, it missed measured formation enthalpies by 0.08 eV per atom and volumes by 2% on average. Its competing phases and elements may have used any of our builds. Put on one zero, their energies agreed within 0.13 meV per atom in nine of ten, but about one magnetic run in fifty ended in another state."}, "notes": ["A learned potential took the relaxation's first steps, and DFT finished it. No distortion of lower symmetry was looked for, except any that an order of spins or orbitals brings, so the crystal may be unstable against one.", "The values with spin–orbit coupling rest on a further run, with no atom moved and the spins started along c. All the others leave it out. In our tests on six compounds, our DFT code and VASP differed by 0.01 eV per atom on average in the coupling's effect on the formation energy.", "The hull is built from a list of measured and predicted phases of these elements, in the same method. Most of those were relaxed by a learned potential and then loosely by DFT, which in a few left the potential's cell as it was.", "In our tests the cohesive energies of 22 transition metals missed by 0.4 eV per atom on average, and a compound carries its elements' errors in proportion.", "The states at the Fermi level are averaged over about 0.1 eV.", "A label such as Sn1 counts that element's sites, in the structure's order.", "Our list of phases has no other structure of this formula, so none was compared.", "r²SCAN puts the magnetic metals Cr, Fe and Co too low in energy beside many of their compounds, so one that has been made can seem unstable, most of all where that element is among its competing phases. In our tests, the formation energies of CoSb, Co₂P, Zr₂Co, HfCo₂, FeGe, FeSi and Cr₃Si lay about 0.1 to 0.2 eV per atom above measured ones, but those of Pt's alloys with Cr or Fe (CrPt₃, FePt, FePt₃ and Fe₃Pt) lay about as far below. r²SCAN puts grey tin, the reference for Sn, about 0.1 eV per atom too far below white tin, the metal (against the real difference in Mehl et al., arXiv:2010.07168). So a metal's formation energy can be about 0.1 eV too high for each Sn atom, as our fit to measured intermetallics also finds, with a wide scatter. That changes its energy above the hull only where elemental Sn is a competing phase.", "r²SCAN can give a metal moments that are too large, or that the real one lacks, and can choose the wrong order."], "caution": "Some of these results are doubtful; see the notes after them.", "structure": {"cell": {"a": 4.325, "c": 27.168}, "sites": [["Fe", "3a", 0, 0, 0], ["Pt", "6c", 0, 0, 0.0949], ["Sn", "6c", 0, 0, 0.2011], ["Sn", "6c", 0, 0, 0.3791]], "relaxed_in": "r²SCAN", "before_relaxation": {"source": "a calculated one from the Alexandria database", "space_group": "R-3m", "cell": {"a": 4.333, "c": 27.467}, "sites": [["Fe", "3a", 0, 0, 0], ["Pt", "6c", 0, 0, 0.0936], ["Sn", "6c", 0, 0, 0.2014], ["Sn", "6c", 0, 0, 0.3761]]}}, "values": {"formation_energy_eV_per_atom": -0.325, "energy_above_hull_meV_per_atom": 51, "cohesive_energy_eV_per_atom": 4.48, "band_gap_eV": 0.0, "states_at_fermi_level_per_eV_per_atom": 0.41, "unenhanced_sommerfeld_coefficient_mJ_per_K2_per_mol_of_atoms": 0.96, "density_g_per_cm3": 10.42, "volume_Å3_per_atom": 20.96, "magnetic_order": "antiferromagnetic", "kind_of_order_is_decided_in_this_method": true, "net_moment_μB_per_formula_unit": 0.0, "formation_energy_with_spin_orbit_eV_per_atom": -0.309, "band_gap_with_spin_orbit_eV": 0.0, "states_at_fermi_level_with_spin_orbit_per_eV_per_atom": 0.41, "dimensions_of_bonding": 3, "is_polar": false, "nearest_neighbours_Å": {"Fe–Pt": 2.58, "Pt–Sn": 2.7, "Fe–Sn": 2.79}, "neighbours": {"Fe": "2 Pt at 2.58 Å and 6 Sn at 2.79 Å", "Pt": "1 Fe at 2.58 Å and 7 Sn (3 at 2.70, 3 at 2.83 and 1 at 2.89 Å)", "Sn1": "4 Pt (3 at 2.70 and 1 at 2.89 Å) and 6 Sn (3 at 3.12 and 3 at 3.43 Å)", "Sn2": "3 Fe at 2.79 Å, 3 Pt at 2.83 Å and 6 Sn (3 at 3.43 and 3 at 3.52 Å)"}, "lowest_mixture_of_other_formulas": [{"formula": "PtSn2", "space_group": "Fm-3m", "share_of_atoms": 0.857, "formation_energy_eV_per_atom": -0.438, "structure_is_from": "the Materials Project"}, {"formula": "Fe", "share_of_atoms": 0.143}], "energy_above_that_mixture_meV_per_atom": 51}, "notes_on_the_results": {"notes": ["The formation energy is relative to ferromagnetic bcc Fe, fcc Pt and grey Sn.", "In its magnetic order, a distortion strains the crystal by up to 0.3% and shifts atoms by up to 0.01 Å, which is averaged out in the structure that is given."]}, "run_times": {"relaxation_and_ground_state": ["The learned potential PET-OMat, first guess at the structure, which DFT may not use (7 atoms): 8 s on 4 vCPUs (Intel Xeon).", "Our DFT code, r²SCAN single point, 4 runs (7 atoms, spin-polarised): from 10 s (81 k-points) to 52 s (722 k-points) on 4 vCPUs (AMD EPYC), summing to 1.8 min.", "Our DFT code, r²SCAN single point, 2 runs (14 atoms, spin-polarised): 27 s (196 k-points, light settings) and 1.8 min (400 k-points) on 16 vCPUs.", "Our DFT code, r²SCAN relaxation, 3 runs (spin-polarised): from 79 s (7 atoms, 338 k-points, 6 steps) to 6.3 min (14 atoms, 400 k-points, 5 steps) on 16 vCPUs, summing to 12 min.", "Our DFT code, r²SCAN single point (7 atoms, 392 k-points, light settings): 4 s on 4 vCPUs (AMD EPYC).", "Our DFT code, r²SCAN single point, 6 runs (spin-polarised): from 16 s (14 atoms, 196 k-points, light settings) to 69 s (28 atoms, 200 k-points) on 16 vCPUs, summing to 3.9 min.", "Our DFT code, r²SCAN relaxation, 4 runs (spin-polarised): from 34 s (14 atoms, 144 k-points, 7 steps) to 2.5 min (14 atoms, 400 k-points, 6 steps) on 16 vCPUs, summing to 5.6 min.", "Our DFT code, r²SCAN single point with band energies (14 atoms, 400 k-points, bands at 225 k-points, spin-polarised): 2.5 min on 16 vCPUs (Intel Xeon).", "Our DFT code, r²SCAN single point with density of states (14 atoms, 80 k-points, 640-point k-mesh for the density of states, spin-polarised): 42 s on 16 vCPUs (AMD EPYC).", "Our DFT code, r²SCAN+SOC single point with density of states (14 atoms, 80 k-points, 640-point k-mesh for the density of states): 2.5 min on 16 vCPUs (AMD EPYC).", "Together these used 7.9 vCPU-hours."]}}